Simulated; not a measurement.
{"formula": "ScNb3(PO4)6", "space_group": "R3", "property": "refractive index and optical absorption", "method": {"name": "r²SCAN by independent particles, moved to HSE06's gap, without excitons, local fields, phonons or spin–orbit coupling", "program": "dft", "known_error": "In our tests on 54 crystals with direct gaps over 1.2 eV, it missed the refractive index measured below the gap by 3% on average, while Abbe numbers were about a quarter too high, and absorption near the edge was often only half the measured."}, "notes": ["The onsets share the error of HSE06's gap. In our tests on 35 oxides of early transition metals to which it gave over 4 eV, HSE06's gap was always wider than the measured one, mostly an edge of absorption, by 1.0 eV on average.", "Coordinates of k are in the reciprocal axes of the conventional cell.", "The remaining notes are on the crystal's structure and ground state.", "In a wide-gap oxide of Ti, V, Nb, Ta, Mo or W, the gap in r²SCAN is typically 0 to 15% below the measured edge of absorption, by our tests."], "values": {"refractive_index_at_long_wavelengths": 1.78, "electronic_permittivity": 3.15, "refractive_index_at_589_nm": 1.82, "refractive_index_at_589_nm_by_polarisation": {"across c": 1.83, "along c": 1.81}, "birefringence_at_long_wavelengths": 0.014, "birefringence_at_589_nm": 0.017, "abbe_number": 24, "onset_of_direct_absorption_at_1_per_μm_eV": 4.61, "onset_above_band_gap_eV": 0.03, "onset_of_direct_absorption_at_10_per_μm_eV": 4.72, "direct_absorption_at_589_nm_per_μm": 0, "efficiency_of_an_ideal_solar_cell_0.5_μm_thick_by_direct_absorption_percent": 0.0}, "structure": {"cell": {"a": 8.711, "c": 22.329}, "sites": [["Sc", "3a", 0, 0, 0.001], ["Nb", "3a", 0, 0, 0.2197], ["Nb", "3a", 0, 0, 0.5017], ["Nb", "3a", 0, 0, 0.7189], ["P", "9b", 0.0516, 0.3858, 0.7764], ["P", "9b", 0.0561, 0.6724, 0.2777], ["O", "9b", 0.0254, 0.8317, 0.2695], ["O", "9b", 0.0503, 0.2128, 0.0566], ["O", "9b", 0.0478, 0.2071, 0.7667], ["O", "9b", 0.1462, 0.4761, 0.1217], ["O", "9b", 0.1539, 0.668, 0.2211], ["O", "9b", 0.161, 0.4708, 0.8335], ["O", "9b", 0.1642, 0.7167, 0.6179], ["O", "9b", 0.1806, 0.7161, 0.3321]], "relaxed_in": "r²SCAN", "starting_structure": "a guess, made by putting other elements into another crystal's structure, and relaxing or resizing it with learned potentials"}, "ground_state": {"method": "r²SCAN", "program": "dft", "energy_above_hull_meV_per_atom": 0, "magnetic_order": "none"}, "notes_on_the_results": {"notes": ["Every transition is moved up by 1.09 eV, which makes the least direct gap 4.59 eV, as in HSE06. That is also its band gap, to within 0.02 eV.", "The transition across r²SCAN's least direct gap, at a point near k = (0.29, −0.22, 0.42), is weak: its Kane energy 2|p|²/m is 0.01 eV, as a mean over polarisations (0.00 across c and 0.03 along c). The first transition at that point whose mean Kane energy is 1 eV or more lies 0.75 eV higher.", "The polarisations' onsets lie close together: their spread, from where one reaches 1 per μm to where all do, is 0.03 eV.", "Up to 12 eV, the mean ε₂, smoothed, has peaks of 4.3 at 5.4 eV and 1.9 at 10.3 eV."]}, "run_times": {"this_property": ["HSE06 single point with band energies (34 atoms, 16 k-points, bands at 4 k-points): 74 s on 16 vCPUs (AMD EPYC).", "r²SCAN single point with independent-particle optics, 2 runs (34 atoms, 50 k-points): 29 s (1 k-point for the optics, 79 empty bands) and 4.5 min (124 empty bands) on 16 vCPUs (AMD EPYC).", "Together these used 99 vCPU-minutes."]}}